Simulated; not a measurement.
{"formula": "K3Y2InSe6", "space_group": "C2/m", "property": "orbital make-up of the electronic states", "method": {"name": "r²SCAN+rVV10, with Löwdin's projections of the states", "program": "our DFT code", "known_error": "In our tests on 61 crystals, our DFT code and VASP agreed within 0.05 eV on a centre and 1 point on a share nine times in ten, but another choice of orbitals often changes a share by 10 to 60% of itself, and typically moves a centre by 0.1 eV, or by 0.3 for an early metal's d and 0.7 for a metal's p."}, "notes": ["Our DFT code projects the states on free atoms' orbitals, made orthogonal by Löwdin's method, and our own script averages over energy, so counts and shares are approximate.", "A shell's centre is the mean energy of the middle 80% of its filled states, over all its element's atoms, and its marks are the means around their 10% and 90% points. Its count includes its share of the bonds, so a formally empty shell has one too.", "Energies are from the valence-band top, and states are counted down to −17 eV. A shell may have gaps between its marks, so its centre is a mean and needn't be a level. Weight in a distant band can pull a mark far out, and the centre too.", "The shares of the highest filled and the lowest empty state are means over any states that are degenerate with them. Those within 0.3 eV can differ, since a flatter band nearby can outweigh that state.", "The rest of the states lies in shells that aren't named, such as most elements' outer s, or in no orbital, as between the atoms. Most metals' empty p shells aren't projected on, so their neighbours' counts and shares take in part of that weight.", "The d shell of Y is wide enough to take in part of the neighbours' states, so its weight in the filled states can be too high.", "These states are calculated without spin–orbit coupling, which would split In 5p and Se 4p.", "The remaining notes are on the crystal's structure and ground state.", "The gap in r²SCAN+rVV10 is typically 20 to 30% too narrow, by our tests."], "structure": {"cell": {"a": 7.169, "b": 12.42, "c": 7.941, "beta": 107.54}, "sites": [["K", "2a", 0, 0, 0], ["K", "4g", 0, 0.3319, 0], ["Y", "4h", 0, 0.1665, 0.5], ["In", "2d", 0, 0.5, 0.5], ["Se", "4i", 0.243, 0, 0.7062], ["Se", "8j", 0.2315, 0.337, 0.7057]], "relaxed_in": "r²SCAN+rVV10", "starting_structure": "a calculated one from the Alexandria database"}, "values": {"filled_shells": {"K 3p": {"electrons_per_atom": 6.0, "centre_eV": -13.14, "lower_mark_eV": -13.3, "upper_mark_eV": -12.9}, "Y 4d": {"electrons_per_atom": 1.7, "centre_eV": null, "lower_mark_eV": null, "upper_mark_eV": -0.9}, "In 5s": {"electrons_per_atom": 1.0, "centre_eV": -5.21, "lower_mark_eV": -10.9, "upper_mark_eV": -4.4}, "In 5p": {"electrons_per_atom": 1.6, "centre_eV": null, "lower_mark_eV": null, "upper_mark_eV": -1.6}, "Se 4p": {"electrons_per_atom": 4.9, "centre_eV": -1.46, "lower_mark_eV": -2.9, "upper_mark_eV": -0.4}}, "shares_within_0.3_eV_of_the_valence_band_top_percent": {"Se 4p": 96, "Y 4d": 2, "In 5p": 1, "the rest": 2}, "shares_within_0.3_eV_of_the_conduction_band_bottom_percent": {"Y 4d": 35, "In 5s": 35, "Se 4p": 22, "the rest": 8}, "shares_of_the_highest_filled_state_percent": {"Se 4p": 97, "In 5p": 1, "Y 4d": 1, "the rest": 1}, "shares_of_the_lowest_empty_state_percent": {"Y 4d": 42, "In 5s": 33, "Se 4p": 17, "the rest": 7}}, "ground_state": {"method": "r²SCAN+rVV10", "program": "our DFT code", "energy_above_hull_meV_per_atom": 37, "magnetic_order": "none"}, "notes_on_the_results": {"notes": ["Part of Y 4d lies far down, among the s bands, which pull its lower mark down to −10.8 eV, and can pull its centre too, which comes out at −2.62 eV, so neither is given as a value.", "Part of In 5p lies far down, among the s bands, which pull its lower mark down to −11.7 eV, and can pull its centre too, which comes out at −5.05 eV, so neither is given as a value.", "The highest energy at which K 3p holds most of the states is −13.01 eV, and the next band begins 0.60 eV above that."]}, "run_times": {"this_property": ["Our DFT code, r²SCAN+rVV10 single point with density of states (12 atoms, 100 k-points, 800-point k-mesh for the density of states): 74 s on 16 vCPUs (Intel Xeon)."]}}